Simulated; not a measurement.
{"formula": "BaSi(PO4)2", "space_group": "C2/m", "property": "point defect", "of": {"defect": "O vacancy", "site": ["O", "4i", 0.3203, 0, 0.8793]}, "method": {"name": "HSE06 supercell at one k-point, with the atoms held where r²SCAN left them after a search in PBEsol, and corrected for its size", "program": "VASP 6.6.1, with our DFT code for the band gap and the permittivities, and pydefect 0.10.1 for the correction", "known_error": "Seven anion vacancies' levels were 0.5 eV from measured ones on average."}, "notes": ["VASP then ran HSE06 on six of the defect's structures and on the perfect cell, with the atoms held. Those are the states that were stable in r²SCAN or might become so, and the hybrid hasn't tested any other charge. The valence-band top is the perfect cell's highest level, moved by r²SCAN's step from its k-point to the true top, and the gap of 7.4 eV is HSE06's by our DFT code.", "Only the nearest neighbours are listed, so longer bonds may be left out.", "The remaining notes are on the crystal's structure and ground state.", "The gap in r²SCAN is typically 20 to 30% too narrow, by our tests."], "caution": "Some of these results are doubtful; see the notes after them.", "structure": {"cell": {"a": 7.902, "b": 4.974, "c": 7.658, "beta": 94.73}, "sites": [["Ba", "2a", 0, 0, 0], ["Si", "2c", 0, 0, 0.5], ["P", "4i", 0.3658, 0, 0.6909], ["O", "4i", 0.2171, 0, 0.5524], ["O", "4i", 0.3203, 0, 0.8793], ["O", "8j", 0.0233, 0.2478, 0.3348]], "relaxed_in": "r²SCAN", "starting_structure": "a calculated one from the Open Quantum Materials Database"}, "values": {"host_band_gap_eV": 7.39, "stable_charges": [2, 0, -2], "further_charges_may_be_stable": true, "transition_levels": [{"charges": "+2/0", "above_valence_band_eV": 2.71, "below_conduction_band_eV": 4.68}, {"charges": "0/-2", "above_valence_band_eV": 6.86, "below_conduction_band_eV": 0.54}]}, "ground_state": {"method": "r²SCAN", "program": "our DFT code", "energy_above_hull_meV_per_atom": 0, "magnetic_order": "none"}, "notes_on_the_results": {"notes": ["Charges from +2 to −4 were calculated, in a supercell of 96 atoms whose images lie 10.5 Å apart. There, at one mean-value k-point, away from Γ, VASP relaxed 17 defect structures with PBEsol, and then, with r²SCAN, the best at each charge that the defect held. A relaxation stops, often at its first step in the second functional, once it is predicted to gain under 4 meV more in the first or 8 meV in the second, and that gain is counted. One that runs out of steps may have up to 50 meV left. The size correction (after Kumagai and Oba) uses a static permittivity of 7.1 to 9.3 by axis. Of three sites it is on the one that is lowest at a charge of +2, by 1.06 and 1.15 eV in PBEsol. Its other charges were started only there, and on another site its levels may differ.", "As the Fermi level rises through the gap, the defect's charge goes from +2 to 0, then −2. (+2/0) lies 2.71 eV above the valence-band top and 4.68 eV below the conduction-band bottom. It takes more than one electron at once (negative U), and there the charge +1 lies 0.53 eV higher. (0/−2) lies 6.86 eV above the valence-band top and 0.54 eV below the conduction-band bottom. It takes more than one electron at once, but there the charge −1 lies 0.06 eV higher, so near that a negative U isn't shown.", "Counting from the valence-band top, the study from r²SCAN's energies, in the same gap, has (+2/0) at 2.60 eV; (0/−2) at 6.82 eV.", "At a charge of +2, its nearest P (at first 1.52 Å away) moves about 0.9 Å outwards. At a charge of 0, its nearest P (at first 1.52 Å away) moves about 0.15 Å inwards. At a charge of −2, one P atom nearby moves 1.0 Å, and then has 2 O at 1.62 to 1.65 Å.", "HSE06 often makes so wide a gap too narrow, by a few tenths of an eV or, in the widest, by over 2 eV, so levels may lie further from one edge or both than is given, and one just inside the true gap may be missed."]}, "run_times": {"this_property": ["Our DFT code, r²SCAN single point (12 atoms, 64 k-points): 7 s on 4 vCPUs (AMD EPYC).", "Our DFT code, HSE06 single point with band energies (12 atoms, 36 k-points, bands at 2 k-points): 30 s on 16 vCPUs (AMD EPYC).", "Our DFT code, r²SCAN single point with band energies (12 atoms, 147 k-points, bands at 4 k-points): 12 s on 4 vCPUs (AMD EPYC).", "Our DFT code, r²SCAN DFPT Γ-point phonons, permittivity and Born charges with their ground state (12 atoms, 64 k-points, further k-points of its own for the field's response): 18 s on 16 vCPUs (AMD EPYC).", "pydefect, finite-size charge corrections, 25 runs: 2 to 5 s each on 4 vCPUs, summing to 68 s.", "Its runs, timed or not, include those on the perfect crystal, and the semilocal search for the defect's structures."]}}